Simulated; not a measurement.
{"formula": "URh5Zn2", "space_group": "I4/mmm", "property": "plasma frequency and Fermi velocity", "method": {"name": "r²SCAN", "program": "The DFT code and BoltzTraP2 26.3.1", "known_error": "In our tests on 28 metals, its plasma frequencies missed the measured ones by 13% in the median and were mostly too high, most of all in the magnets Fe and FeSn, at 1.7 and 2.6 times the measured."}, "notes": ["BoltzTraP2 interpolated the bands from 161 irreducible k-points. The sums over the Fermi surface are at 300 K, without spin–orbit coupling. The plasma frequency is Drude's, unscreened. All electrons are taken to have one mean free path λ, which isn't calculated. Correlations that make electrons heavier are left out.", "In reality an actinide's 5f bands are much changed by spin–orbit coupling and by correlation, which are left out, so these figures are only a rough guide wherever those bands reach the Fermi level.", "These are the figures of the magnetic order that is given, and can change much with that order.", "The remaining notes are on the crystal's structure and ground state.", "DFT can miss strong correlation in the 5f bands of uranium, so the real states at the Fermi level may be quite different.", "The magnetic orders were compared without spin–orbit coupling, which is strong on Rh, and can change which is lowest."], "caution": "The crystal's structure or ground state is in some doubt; see the notes after the results.", "structure": {"cell": {"a": 4.101, "c": 13.885}, "sites": [["U", "2a", 0, 0, 0], ["Rh", "2b", 0, 0, 0.5], ["Rh", "8g", 0, 0.5, 0.1337], ["Zn", "4e", 0, 0, 0.2506]], "relaxed_in": "r²SCAN", "starting_structure": "a calculated one from the Alexandria database"}, "values": {"plasma_frequency_eV": 2.38, "rms_fermi_velocity_1e5_m_per_s": 2.57, "resistivity_times_mean_free_path_1e-16_ohm_m2": 24.6, "lowest_plasma_frequency_eV": 1.55, "highest_plasma_frequency_eV": 2.7, "resistivity_times_mean_free_path_along_best_axis_1e-16_ohm_m2": 19.1, "resistivity_times_mean_free_path_along_worst_axis_1e-16_ohm_m2": 56.5, "spin_polarisation_of_current_percent": -37}, "ground_state": {"method": "r²SCAN", "program": "dft", "energy_above_hull_meV_per_atom": 0, "magnetic_order": "ferrimagnetic", "kind_of_order_is_decided_in_this_method": false}, "notes_on_the_results": {"notes": ["The plasma frequency is 2.70 eV in the ab plane and 1.55 along c, with a root mean square of 2.38.", "The resistivity times λ is 19.1 × 10⁻¹⁶ Ω m² in the ab plane and 56.5 along c, with a harmonic mean of 24.6.", "The mean plasma frequency is 1.34 eV for the majority spin and 1.97 eV for the minority spin, which add in squares. In these sums the two spins have 0.20 and 0.28 states per eV and atom, with root-mean-square velocities of 2.26 and 2.76 × 10⁵ m/s. With one relaxation time, the current's spin polarisation is 37%, in favour of the minority spin.", "The remaining notes are on the crystal's structure and ground state.", "The magnetic order is undecided, since the lowest states are too close to rank with confidence. DFT often gives a metal weak moments that the real one lacks, so this one's may not be real."]}, "run_times": {"this_property": ["r²SCAN single point with band energies, 3 runs (8 atoms, 800 k-points, spin-polarised): from 16 s (bands at 161 k-points) to 27 s (bands at 320 k-points) on 16 vCPUs (Intel Xeon), summing to 65 s.", "BoltzTraP2, band interpolation and Boltzmann transport, 2 runs (8 atoms): 5 s (16 bands, 161 irreducible k-points) and 6 s (15 bands, 87 irreducible k-points) on 4 vCPUs (AMD EPYC).", "Together these used 18 vCPU-minutes."]}}